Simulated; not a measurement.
{"formula": "Mg4Te3S", "space_group": "Pmn2_1", "property": "point defect", "of": {"defect": "F on S's site"}, "method": {"name": "r²SCAN+rVV10 supercell at one k-point, searched from several starting structures in PBEsol, corrected for its size, and set against HSE06's band edges", "program": "VASP 6.6.1, with our DFT code for the band edges and the permittivity, and pydefect 0.10.1 for the correction", "known_error": "Twenty donors' levels were 0.15 eV from measured ones on average, but the seven deeper than 0.1 eV were 0.4 off and the worst 1.4; formation energies were 0.5 eV off for Schottky and Frenkel pairs, nearly all in halides, and a like calculation of neutral oxygen vacancies was 0.8 eV off."}, "notes": ["Charges from +1 to −1 were calculated, in a supercell of 48 atoms whose images lie 10.5 Å apart. There, at one mean-value k-point, away from Γ, VASP relaxed twelve defect structures with PBEsol, and then, with r²SCAN+rVV10, the best at each charge that the defect held. A relaxation stops, often at its first step in the second functional, once it is predicted to gain under 4 meV more in the first or 8 meV in the second, and that gain is counted. One that runs out of steps may have up to 50 meV left. The size correction (after Kumagai and Oba) uses a static permittivity of 7.1 to 7.6 by axis.", "The remaining notes are on the crystal's structure and ground state.", "The gap in r²SCAN+rVV10 is typically 20 to 30% too narrow, by our tests.", "With spin–orbit coupling a gap in r²SCAN+rVV10 is usually too narrow, so it needn't be nearer the real one than the gap without."], "caution": "Some of these results are doubtful; see the notes after them.", "values": {"host_band_gap_eV": 3.34, "stable_charges": [1, 0, -1], "transition_levels": [{"charges": "+1/0", "above_valence_band_eV": 2.23, "below_conduction_band_eV": 1.1}, {"charges": "0/-1", "above_valence_band_eV": 2.45, "below_conduction_band_eV": 0.89}], "formation_energy_with_fermi_level_at_valence_band_top_eV": {"+1": -0.5, "0": 1.74, "-1": 4.19}, "formation_energy_with_fermi_level_in_mid_gap_eV": 1.17, "growth_for_these_energies": {"favours_the_defect": "most", "chemical_potentials_from_elements_at_0_K_eV": {"F": -5.81, "S": -3.4}, "in_equilibrium_with": ["the phases into which the crystal would decompose, in its place", "elemental Mg", "solid MgS from the Materials Project", "solid MgF₂ from the Materials Project"]}, "unpaired_electrons": {"+1": 0, "0": 1, "-1": 0}, "capture_of_a_carrier": {"charge_before": 0, "captures": "hole", "zero_phonon_line_eV": 2.23, "relaxation_energy_eV": 0.95, "mean_phonon_energy_meV": null, "huang_rhys_factor": null, "classical_barrier_to_nonradiative_capture_eV": null, "emission_peak_if_radiative_eV": 1.28, "emission_width_at_300_K_eV": 0.54}}, "structure": {"cell": {"a": 8.837, "b": 7.648, "c": 7.172}, "sites": [["Mg", "2a", 0, 0.1335, 0], ["Mg", "2a", 0, 0.8259, 0.4546], ["Mg", "4b", 0.2308, 0.6783, 0.0009], ["Te", "2a", 0, 0.1581, 0.6114], ["Te", "4b", 0.2481, 0.3301, 0.1127], ["S", "2a", 0, 0.8285, 0.1112]], "relaxed_in": "r²SCAN+rVV10", "starting_structure": "a calculated one from the Alexandria database"}, "ground_state": {"method": "r²SCAN+rVV10", "program": "our DFT code", "energy_above_hull_meV_per_atom": 28, "magnetic_order": "none"}, "notes_on_the_results": {"notes": ["Aligned by the mean electrostatic potential, HSE06's valence-band top lies 0.30 eV below r²SCAN+rVV10's, and its conduction-band bottom 0.01 eV below r²SCAN+rVV10's, whose gap is 3.05 eV with the supercell's settings. These values leave out spin–orbit coupling, which narrows the ground state's gap by 0.18 eV. Unless it is said below, a deep level stays put while those edges move, so its depth changes by that edge's shift.", "At a charge of +1, it has 3 Mg at 2.09 to 2.13 Å, where S had 4 Mg at 2.47 Å (of which 1 Mg is now 4.82 Å away), and lies 0.6 Å off the site, and one Mg atom has moved 1.7 Å away from the defect's site. At a charge of 0, with one unpaired electron and 35% of the atoms' spin on one Mg and one F, it has 3 Mg at 2.01 to 2.12 Å, where S had 4 Mg at 2.47 Å (of which 1 Mg is now 3.44 Å away), and lies 0.9 Å off the site. At a charge of −1, it has 3 Mg at 1.95 to 2.11 Å, where S had 4 Mg at 2.47 Å (of which 1 Mg is now 3.47 Å away), and lies 1.3 Å off the site.", "These energies put the crystal 28 meV per atom above its competing phases of other formulas, which is within the functional's error, so it is taken as level with them, which narrows the chemical potentials' range or fixes them.", "At a charge of 0 the defect can capture a hole from the valence-band top, which frees 2.23 eV. The atoms then rearrange, by 15.6 amu^½ Å in mass-weighted distance, and give 0.95 eV to phonons, so the emission peaks at 1.28 eV. Of that relaxation, 0.19 eV is the correction for the cell's size, mostly for the ions' polarisation beyond it. The motion and its forces are only those within the cell. An atom moves by 1.5 Å or more, so that distance is too long if a like site lies nearer. By the forces that set off that motion, the phonons' mean energy is 26 meV, and so the Huang–Rhys factor is 36. That makes the band 0.37 eV wide at half its height in the cold, and 0.54 eV at 300 K. The two states' parabolas cross 0.44 eV up, which is the classical barrier to capture without light. Any error in HSE06's gap passes into these energies. One pair of parabolas doesn't describe so long a move, so the phonons' energy, the Huang–Rhys factor and the barrier can't be trusted. In our tests in GaN, this method's emission peaks were 0.15 to 0.9 eV too low.", "F₂ is taken as no richer than at 1000 K and 1 bar, and all else is at 0 K. With the Fermi level less than 0.50 eV above the valence-band top its energy is below zero, so it would form until it had pushed the Fermi level back.", "The charge 0 is stable by only 0.11 eV, which is within this method's error, so it may not be stable at all. Only the nearest neighbours are listed, so longer bonds may be left out. HSE06 often makes so wide a gap too narrow, by a few tenths of an eV or, in the widest, by over 2 eV, so levels may lie further from one edge or both than is given, and one just inside the true gap may be missed. The edges' error also passes into the formation energies of charged states, and of those with a shallow or localised carrier.", "The remaining notes are on the crystal's structure and ground state.", "Learned potentials relaxed some other structures of this formula and put them higher, and DFT didn't calculate them, so one may still be lower."]}, "run_times": {"this_property": ["Our DFT code, r²SCAN single point, 2 runs (16 atoms): 15 s (24 k-points) and 38 s (96 k-points) on 4 vCPUs (AMD EPYC).", "Our DFT code, r²SCAN single point with band energies (16 atoms, 24 k-points, bands at 57 k-points): 16 s on 16 vCPUs (AMD EPYC).", "Our DFT code, r²SCAN single point with band energies, 2 runs (16 atoms): 25 s (24 k-points, bands at 11 k-points) and 28 s (54 k-points, bands at 4 k-points) on 4 vCPUs (AMD EPYC).", "Our DFT code, HSE06 single point with band energies (16 atoms, 3×3×3 k-mesh, bands at 3 k-points): 2.4 min on 16 vCPUs (AMD EPYC).", "Our DFT code, r²SCAN DFPT Γ-point phonons, permittivity and Born charges with their ground state (16 atoms, 24 k-points, further k-points of its own for the field's response): 1.7 min on 16 vCPUs (AMD EPYC).", "pydefect, finite-size charge corrections, 12 runs: 2 to 3 s each on 4 vCPUs (AMD EPYC), summing to 28 s.", "Its runs, timed or not, include those on the perfect crystal, and any on an element, but not those behind its hull of competing phases."]}}